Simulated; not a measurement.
{"formula": "Ca5Si2O8(SO4)", "space_group": "Pnma", "property": "orbital make-up of the electronic states", "method": {"name": "r²SCAN, with Löwdin's projections of the states", "program": "our DFT code", "known_error": "In our tests on 61 crystals, our DFT code and VASP agreed within 0.05 eV on a centre and 1 point on a share nine times in ten, but another choice of orbitals often changes a share by 10 to 60% of itself, and typically moves a centre by 0.1 eV, or by 0.3 for an early metal's d and 0.7 for a metal's p."}, "notes": ["Our DFT code projects the states on free atoms' orbitals, made orthogonal by Löwdin's method, and our own script averages over energy, so counts and shares are approximate.", "A shell's centre is the mean energy of the middle 80% of its filled states, over all its element's atoms, and its marks are the means around their 10% and 90% points. Its count includes its share of the bonds, so a formally empty shell has one too.", "What a shell has below the lowest energy that is counted, as in the 2s bands of N, O and F, is left out, so its count can be short.", "Energies are from the valence-band top, and states are counted down to −12 eV. A shell may have gaps between its marks, so its centre is a mean and needn't be a level. Weight in a distant band can pull a mark far out, and the centre too.", "The shares of the highest filled and the lowest empty state are means over any states that are degenerate with them. Those within 0.3 eV can differ, since a flatter band nearby can outweigh that state.", "The empty d shell of Ca is projected on for the shares, and not for the counts.", "The d shell of Ca is wide enough to take in part of the neighbours' states, so its weight in the filled states can be too high.", "The remaining notes are on the crystal's structure and ground state.", "The gap in r²SCAN is typically 20 to 30% too narrow, by our tests."], "caution": "Some of these results are doubtful; see the notes after them.", "structure": {"cell": {"a": 6.834, "b": 15.364, "c": 10.167}, "sites": [["Ca", "4c", 0.0482, 0.25, 0.1896], ["Ca", "8d", 0.1366, 0.5867, 0.5678], ["Ca", "8d", 0.144, 0.5963, 0.1589], ["Si", "8d", 0.1534, 0.5747, 0.8668], ["S", "4c", 0.0183, 0.25, 0.587], ["O", "4c", 0.2334, 0.25, 0.6015], ["O", "4c", 0.4556, 0.25, 0.0528], ["O", "8d", 0.0322, 0.1098, 0.0451], ["O", "8d", 0.0625, 0.6704, 0.3516], ["O", "8d", 0.1112, 0.0085, 0.7695], ["O", "8d", 0.1812, 0.0503, 0.4764], ["O", "8d", 0.2144, 0.6543, 0.7691]], "relaxed_in": "r²SCAN", "starting_structure": "a measured one from the Crystallography Open Database"}, "values": {"filled_shells": {"Si 3p": {"electrons_per_atom": 0.9, "centre_eV": -3.36, "lower_mark_eV": -3.8, "upper_mark_eV": -2.4}, "S 3p": {"electrons_per_atom": 1.2, "centre_eV": -7.29, "lower_mark_eV": -7.5, "upper_mark_eV": -5.7}, "O 2p": {"electrons_per_atom": 5.2, "centre_eV": -2.39, "lower_mark_eV": -5.6, "upper_mark_eV": -0.4}}, "shares_within_0.3_eV_of_the_valence_band_top_percent": {"O 2p": 94, "Ca 3d": 4, "the rest": 2}, "shares_within_0.3_eV_of_the_conduction_band_bottom_percent": {"Ca 3d": 17, "O 2p": 3, "the rest": 80}, "shares_of_the_highest_filled_state_percent": {"O 2p": 95, "Ca 3d": 3, "the rest": 1}, "shares_of_the_lowest_empty_state_percent": {"Ca 3d": 15, "O 2p": 1, "the rest": 84}}, "ground_state": {"method": "r²SCAN", "program": "our DFT code", "energy_above_hull_meV_per_atom": 2, "magnetic_order": "none"}, "notes_on_the_results": {"notes": ["The rest of the states lies in shells that aren't named, such as most elements' outer s, or in no orbital, as between the atoms. At the conduction-band bottom it is so large that the named shells are a poor description. Most metals' empty p shells aren't projected on, so their neighbours' counts and shares take in part of that weight."]}, "run_times": {"this_property": ["Our DFT code, r²SCAN single point with density of states, 2 runs (80 atoms, 36 k-points, 192-point k-mesh for the density of states): 7.3 to 7.8 min each on 16 vCPUs (AMD EPYC).", "Of these, the runs added for the analysis of the shells (methods run: r²SCAN) used 2.1 vCPU-hours.", "Of these, the runs added for the analysis of the band edges (methods run: r²SCAN) used 1.9 vCPU-hours.", "A calculation may also rest on runs that weren't added for it."]}}